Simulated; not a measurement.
{"formula": "CaAu2O4", "space_group": "I4_1/a", "property": "point defect", "of": {"defect": "La on Ca's site"}, "method": {"name": "HSE06 supercell at one k-point, with the atoms held where r²SCAN left them after a search in PBEsol, and corrected for its size", "program": "VASP 6.6.1, with our DFT code for the band gap and the permittivities, and pydefect 0.10.1 for the correction", "known_error": "Twenty donors' levels were 0.13 eV from measured ones on average, but the eight deeper than 0.1 eV were 0.3 off and the worst 1.2."}, "notes": ["Charges from +1 to −1 were calculated, in a supercell of 70 atoms whose images lie 10.1 Å apart. There, at one mean-value k-point, away from Γ, VASP relaxed eight defect structures with PBEsol, and then, with r²SCAN, the best at each charge that the defect held. A relaxation stops, often at its first step in the second functional, once it is predicted to gain under 4 meV more in the first or 8 meV in the second, and that gain is counted. One that runs out of steps may have up to 50 meV left. The size correction (after Kumagai and Oba) uses a static permittivity of 9.5 to 11.8 by axis.", "Only the nearest neighbours are listed, so longer bonds may be left out.", "The remaining notes are on the crystal's structure and ground state.", "The measured crystal that matches it was made under high pressure, and may be only metastable at normal pressure.", "In our tests on compounds of Rh, Ir, Pd, Pt or Au with oxygen or a halogen, the gap in r²SCAN was typically 30 to 50% narrower than HSE06's, which may itself be too wide.", "With spin–orbit coupling a gap in r²SCAN is usually too narrow, so it needn't be nearer the real one than the gap without."], "caution": "Some of these results are doubtful; see the notes after them.", "values": {"host_band_gap_eV": 3.35, "stable_charges": [1, 0], "further_charges_may_be_stable": true, "transition_levels": [{"charges": "+1/0", "above_valence_band_eV": 3.03, "below_conduction_band_eV": 0.32}]}, "structure": {"origin_choice": 2, "cell": {"a": 6.012, "c": 10.07}, "sites": [["Ca", "4a", 0, 0.25, 0.125], ["Au", "8d", 0, 0, 0.5], ["O", "16f", 0.1564, 0.0445, 0.3256]], "relaxed_in": "r²SCAN", "starting_structure": "a measured one from the Crystallography Open Database"}, "ground_state": {"method": "r²SCAN", "program": "our DFT code", "energy_above_hull_meV_per_atom": 0, "magnetic_order": "none"}, "notes_on_the_results": {"notes": ["VASP then ran HSE06 on two of the defect's structures and on the perfect cell, with the atoms held. Those are the states that were stable in r²SCAN or might become so, and the hybrid hasn't tested any other charge. The valence-band top is the perfect cell's highest level, moved by r²SCAN's step from its k-point to the true top, and the gap of 3.4 eV is HSE06's by our DFT code. These values leave out spin–orbit coupling, which narrows the ground state's gap by 0.15 eV.", "As the Fermi level rises through the gap, the defect's charge goes from +1 to 0. (+1/0) lies 3.03 eV above the valence-band top and 0.32 eV below the conduction-band bottom. No negative state was found to be stable in the gap (but no starting structure put a second electron into the first one's distortion).", "Counting from the valence-band top, the study from r²SCAN's energies, in the same gap, has (+1/0) at 2.84 eV. That study's energy at a charge of 0 isn't plain r²SCAN's, whose self-interaction tends to spread a carrier. The trapped electron's energy is taken from its orbital, as calculated in the same structure without that carrier. Not all of that study's levels are settled.", "At a charge of +1, it has 8 O at 2.49 to 2.55 Å, where Ca had 8 O at 2.46 to 2.55 Å. At a charge of 0, with one unpaired electron and 50% of the atoms' spin on one Au, it has 8 O at 2.46 to 2.56 Å, where Ca had 8 O at 2.46 to 2.55 Å.", "With self-interaction taken out, the study in r²SCAN traps an electron 0.51 eV from the conduction-band bottom, at a charge of 0. Methods can differ by half an eV or more on such a carrier, even on one structure.", "Where La has a partly filled d or f shell, its levels are less sure, since its structures and spins are r²SCAN's, and a hybrid too can misplace such a shell. At a charge of −1 the extra electrons spread widely from each of the search's usual starting structures that settled in PBEsol, whose conduction band lies too low. So four distorted starting structures were relaxed again at a k-point where that band lies 0.21 eV higher. None gave a settled structure with those electrons localised in the gap. A DX centre isn't ruled out.", "HSE06 often makes so wide a gap too narrow, by a few tenths of an eV or, in the widest, by over 2 eV, so levels may lie further from one edge or both than is given, and one just inside the true gap may be missed."]}, "run_times": {"this_property": ["Our DFT code, r²SCAN single point (14 atoms, 4×4×4 k-mesh): 8 s on 4 vCPUs (AMD EPYC).", "Our DFT code, HSE06 single point with band energies (14 atoms, 4×4×4 k-mesh, bands at 1 k-point): 33 s on 16 vCPUs (AMD EPYC).", "Our DFT code, r²SCAN single point with band energies (14 atoms, 5×5×5 k-mesh, bands at 4 k-points): 9 s on 4 vCPUs (AMD EPYC).", "Our DFT code, r²SCAN DFPT Γ-point phonons, permittivity and Born charges with their ground state (14 atoms, 75 k-points, further k-points of its own for the field's response): 26 s on 16 vCPUs (AMD EPYC).", "pydefect, finite-size charge corrections, 12 runs: 2 to 3 s each on 4 vCPUs (Intel Xeon), summing to 26 s.", "Its runs, timed or not, include those on the perfect crystal, and the semilocal search for the defect's structures."]}}